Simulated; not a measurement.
{"material": "amorphous Sn₄₅Ga₂₈Si₂₀Hf₇ oxide", "family": "amorphous oxide semiconductors", "design": {"base": "Sn", "second": "Si", "second_percent": 20, "third": "Hf", "third_percent": 7, "fourth": "Ga", "fourth_percent": 28}, "nominal_atomic_percent": {"Ga": 9.79, "Hf": 2.45, "O": 65.03, "Si": 6.99, "Sn": 15.73}, "method": "One cell of this glass, which learned potentials quenched from the melt and DFT then relaxed. One cell's values scatter about the glass's. Springs kept the hot anions from pairing. So fast a quench leaves more disorder than a real glass has, and the composition may really crystallise or unmix. VASP then calculated the cells in r²SCAN+rVV10 at one k-point, without spin. A cell counts as relaxed if no force is over 0.15 eV/Å. A learned potential proposes how the ions follow a strain or a field, and directions in which it slides are pinned. That can leave one cell's modulus a fifth too high. The moduli are Voigt's averages, an upper bound. Neighbours are counted within 1.32 times the cation's usual distance to its three nearest anions, and their means are over the cations. The mean bond length averages each kind of bond's median. The formation energy is from the elements' crystals and molecules, whose runs had their own cutoff and k-meshes, with no correction. The electrons' responses are plain r²SCAN's. The spectrum is of independent electrons on a finer mesh, with the empty bands raised by HSE06's shift. Tauc's line is fitted where α is 30,000 to 200,000 per cm, and no gap is given where it ends well below the cells' lowest transitions. The index is at 633 nm, from ε∞ in a finite field, with that spectrum's dispersion.", "check_against_measurements": {"summary": "Against measurements on dense films and bulk glasses of oxides and oxynitrides, this method's mean error, and its root-mean-square error in a change, were: density 1% low and 5% (45 cases); Young's modulus 18% low and 21% (29 cases); index 1% high and 3% (34 cases); dielectric constant κ 3% low and 37% (76 cases); Tauc gap 13% low and 23% (31 cases, and 1 with no value). Over amorphous materials of all sorts, they were 1% high and 2% for 50 bond lengths, and 1% high and 13% for 53 coordination numbers. No formation energy or thermal conductivity was compared.", "properties": {"density": {"bar": "met", "least_change_taken_as_resolved": "12%"}, "Young's modulus": {"bar": "missed, with an error in a change of 21% (23% among films), against a bar of 11% and 64% for predicting no change", "least_change_taken_as_resolved": "26%"}, "refractive index": {"bar": "missed, with an error in a change of 4.1% among films, against a bar of 3.5% and 19% for predicting no change", "least_change_taken_as_resolved": "7%"}, "dielectric constant κ": {"bar": "missed, with an error in a change of 37% (45% among films), against a bar of 15% and 90% for predicting no change", "least_change_taken_as_resolved": "57%"}, "mean bond length": {"bar": "missed, with an error in a change of 2.7% among films, against a bar of 2% and 22% for predicting no change", "least_change_taken_as_resolved": "4%"}, "mean coordination number": {"bar": "missed, with an error in a change of 13% (15% among films), against a bar of 10% and 69% for predicting no change", "least_change_taken_as_resolved": "17%"}}}, "atoms_in_the_cell": {"Ga": 10, "Hf": 2, "O": 65, "Si": 7, "Sn": 16}, "density_g_per_cm3": 5.628, "youngs_modulus_gpa": 130.908, "mean_coordination": 5.286, "mean_bond_length_angstrom": 1.965, "formation_energy_ev_per_atom": -2.14, "static_dielectric_constant": 10.948, "refractive_index": 1.921, "bulk_modulus_gpa": 104.013, "shear_modulus_gpa": 50.73, "electronic_dielectric_constant": 3.566, "hse06_gap_between_levels_at_gamma_ev": 3.034, "failures": [], "structure_from_the_learned_potential": {"cubic_cell_side_angstrom": 10.746, "positions_angstrom": {"Ga": [[8.375, 2.89, 7.661], [0.775, 5.546, 3.362], [6.929, 7.422, 7.312], [10.736, 4.909, 6.158], [7.407, 8.121, 1.734], [9.53, 5.836, 9.005], [8.301, 10.472, 6.462], [0.282, 4.895, 0.56], [1.702, 4.903, 8.856], [8.224, 1.07, 0.905]], "Hf": [[2.793, 2.563, 0.644], [0.764, 2.35, 3.223]], "O": [[3.794, 2.148, 9.532], [2.941, 2.905, 2.634], [1.633, 8.748, 1.016], [5.097, 0.411, 3.028], [8.457, 8.639, 7.036], [3.256, 5.753, 8.999], [8.366, 2.635, 1.697], [4.168, 4.196, 0.191], [5.865, 9.068, 7.528], [6.74, 1.853, 3.868], [2.904, 9.683, 7.424], [10.571, 6.227, 4.752], [4.679, 8.155, 4.871], [1.252, 4.118, 7.279], [1.534, 3.831, 10.405], [6.092, 6.95, 2.831], [7.748, 5.75, 8.658], [6.727, 4.482, 10.553], [9.804, 1.951, 4.032], [7.594, 6.83, 5.489], [10.069, 6.31, 7.231], [6.739, 3.918, 5.534], [8.344, 4.805, 3.466], [0.063, 10.481, 2.775], [6.492, 10.508, 5.308], [0.748, 8.655, 5.685], [4.937, 1.957, 1.106], [8.107, 0.155, 2.717], [5.979, 4.258, 2.678], [6.554, 9.482, 0.707], [9.569, 2.501, 8.938], [7.814, 1.65, 6.325], [7.176, 7.88, 9.311], [9.279, 3.786, 6.253], [4.608, 10.16, 9.861], [8.116, 10.716, 8.402], [5.293, 6.578, 10.281], [9.629, 0.072, 0.139], [10.283, 0.116, 6.973], [0.458, 6.036, 9.635], [4.817, 0.877, 7.291], [9.315, 4.778, 0.024], [2.818, 6.445, 6.359], [0.563, 6.437, 1.647], [1.19, 0.128, 9.575], [0.892, 1.807, 1.276], [2.963, 9.9, 4.947], [3.044, 6.469, 0.843], [7.651, 6.566, 0.739], [2.873, 0.429, 0.896], [2.077, 1.459, 7.345], [6.872, 1.104, 10.371], [4.244, 2.347, 5.01], [4.157, 8.711, 2.233], [9.144, 9.596, 4.748], [2.186, 7.025, 3.297], [4.633, 5.499, 4.838], [1.264, 4.081, 4.689], [4.014, 4.035, 6.917], [5.455, 6.299, 7.255], [6.539, 9.22, 3.279], [9.086, 8.476, 2.343], [1.583, 1.457, 4.877], [0.286, 4.114, 2.328], [6.539, 3.042, 8.238]], "Si": [[5.232, 8.243, 3.334], [9.362, 9.848, 3.146], [6.626, 0.152, 3.679], [3.939, 5.738, 10.45], [4.272, 5.648, 6.426], [1.943, 7.328, 1.623], [6.868, 6.309, 10.009]], "Sn": [[6.537, 5.546, 4.278], [5.616, 2.565, 6.51], [4.914, 2.609, 3.076], [9.554, 7.676, 5.72], [4.687, 9.914, 6.181], [0.886, 10.56, 0.895], [8.304, 2.98, 4.597], [2.444, 2.975, 6.005], [4.677, 10.378, 1.167], [6.581, 9.814, 9.365], [5.686, 2.822, 10.122], [1.385, 10.616, 6.145], [7.87, 4.502, 1.461], [10.027, 0.6, 8.928], [3.181, 0.428, 8.745], [2.528, 7.894, 5.072]]}}, "structure_relaxed_by_dft": {"cubic_cell_side_angstrom": 10.732, "positions_angstrom": {"Ga": [[8.357, 2.9, 7.663], [0.771, 5.532, 3.352], [6.929, 7.398, 7.312], [10.725, 4.904, 6.14], [7.414, 8.122, 1.737], [9.517, 5.842, 8.998], [8.29, 10.457, 6.452], [0.288, 4.889, 0.551], [1.707, 4.914, 8.835], [8.202, 1.048, 0.894]], "Hf": [[2.79, 2.564, 0.634], [0.755, 2.339, 3.205]], "O": [[3.793, 2.128, 9.524], [2.927, 2.909, 2.628], [1.624, 8.74, 0.998], [5.088, 0.409, 3.034], [8.457, 8.623, 7.039], [3.264, 5.766, 8.983], [8.343, 2.623, 1.68], [4.163, 4.191, 0.181], [5.857, 9.045, 7.523], [6.73, 1.851, 3.867], [2.901, 9.649, 7.405], [10.534, 6.221, 4.73], [4.679, 8.138, 4.865], [1.243, 4.096, 7.273], [1.535, 3.82, 10.376], [6.088, 6.933, 2.825], [7.728, 5.758, 8.636], [6.725, 4.485, 10.546], [9.787, 1.943, 4.039], [7.584, 6.822, 5.476], [10.061, 6.309, 7.225], [6.719, 3.919, 5.53], [8.335, 4.8, 3.463], [0.082, 10.492, 2.784], [6.496, 10.488, 5.306], [0.747, 8.641, 5.66], [4.932, 1.952, 1.109], [8.1, 0.156, 2.715], [5.971, 4.247, 2.675], [6.57, 9.5, 0.711], [9.568, 2.499, 8.931], [7.787, 1.655, 6.326], [7.183, 7.883, 9.323], [9.259, 3.79, 6.251], [4.594, 10.128, 9.852], [8.112, 10.699, 8.398], [5.295, 6.582, 10.292], [9.621, 0.049, 0.137], [10.278, 0.124, 6.965], [0.469, 6.054, 9.627], [4.823, 0.864, 7.293], [9.305, 4.761, 10.732], [2.793, 6.423, 6.353], [0.56, 6.435, 1.645], [1.195, 0.128, 9.564], [0.883, 1.809, 1.252], [2.969, 9.898, 4.93], [3.035, 6.449, 0.852], [7.664, 6.561, 0.748], [2.867, 0.43, 0.91], [2.089, 1.443, 7.327], [6.85, 1.111, 10.338], [4.233, 2.331, 5.012], [4.153, 8.698, 2.216], [9.138, 9.604, 4.754], [2.179, 7.035, 3.298], [4.609, 5.481, 4.83], [1.258, 4.074, 4.674], [4.002, 4.02, 6.92], [5.446, 6.282, 7.242], [6.532, 9.206, 3.273], [9.099, 8.475, 2.354], [1.579, 1.454, 4.861], [0.257, 4.098, 2.315], [6.517, 3.058, 8.235]], "Si": [[5.224, 8.224, 3.324], [9.365, 9.853, 3.154], [6.622, 0.151, 3.677], [3.939, 5.742, 10.439], [4.253, 5.631, 6.425], [1.942, 7.326, 1.624], [6.867, 6.307, 10.011]], "Sn": [[6.517, 5.536, 4.275], [5.608, 2.559, 6.508], [4.9, 2.608, 3.082], [9.537, 7.666, 5.712], [4.694, 9.896, 6.173], [0.887, 10.55, 0.892], [8.289, 2.979, 4.599], [2.436, 2.966, 5.998], [4.675, 10.376, 1.169], [6.569, 9.803, 9.353], [5.679, 2.828, 10.115], [1.38, 10.6, 6.123], [7.879, 4.496, 1.461], [10.019, 0.598, 8.916], [3.176, 0.408, 8.731], [2.532, 7.884, 5.073]]}}, "run_times": ["melt and quench on the learned potential PET-MAD-S 1.6 (with VASP's single points, to correct its pressure), 6 runs (100 to 103 atoms): 2,214 to 4,654 s each on 16 vCPUs (AMD EPYC, Intel Xeon).", "r²SCAN+rVV10 relaxation in VASP, 6 runs (100 to 103 atoms): 617 to 1,129 s each on 16 vCPUs (AMD EPYC, Intel Xeon).", "r²SCAN response to a field in VASP, 4 runs (100 to 103 atoms): 1,318 to 2,853 s each on 16 vCPUs (AMD EPYC, Intel Xeon).", "r²SCAN+rVV10 force constants in VASP, 4 runs (100 to 103 atoms): 1,330 to 2,381 s each on 16 vCPUs (AMD EPYC, Intel Xeon).", "r²SCAN+rVV10 elastic constants in VASP, 6 runs (100 to 103 atoms): 1,872 to 4,043 s each on 16 vCPUs (AMD EPYC).", "HSE06 levels in VASP, 4 runs (100 to 103 atoms): 266 to 354 s each on 16 vCPUs (AMD EPYC).", "r²SCAN optical spectrum in VASP, 4 runs (100 to 103 atoms): 1,853 to 2,869 s each on 16 vCPUs (AMD EPYC).", "r²SCAN response to a field in VASP (again, by damped steps, as the Born charges had missed their sum rule) (103 atoms): 8,280 s on 16 vCPUs (AMD EPYC)."]}